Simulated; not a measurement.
{"formula": "KHgF", "space_group": "P4/nmm", "property": "effective masses", "method": {"name": "r²SCAN+rVV10 without spin–orbit coupling or phonons, as the bare bands' conductivity masses, averaged over each edge's carriers at 300 K", "program": "The DFT code and BoltzTraP2 26.3.1", "known_error": "In our tests against HSE06 with spin–orbit coupling, r²SCAN's mean masses were 8% off for the electrons of 12 semiconductors and 13% off for the holes of nine, which were mostly too light."}, "notes": ["A carrier's mass is the harmonic mean over directions.", "The distance to the next band is the least at one k-point, among the states within 0.1 eV of the edge.", "Spin–orbit coupling on its heavy atoms can change the masses markedly.", "Values are capped at 50 mₑ. A heavier mass is only rough, and the interpolation's noise can make it far too light.", "Coordinates of k are in the reciprocal axes of the conventional cell.", "The remaining notes are on the crystal's structure and ground state.", "The gap in r²SCAN+rVV10 is typically 20 to 30% too narrow, by our tests.", "With spin–orbit coupling a gap in r²SCAN+rVV10 is usually too narrow, so it needn't be nearer the real one than the gap without."], "caution": "The crystal's structure or ground state is in some doubt; see the notes after the results.", "structure": {"origin_choice": 2, "cell": {"a": 3.655, "c": 10.344}, "sites": [["K", "2c", 0.25, 0.25, 0.132], ["Hg", "2c", 0.25, 0.25, 0.5962], ["F", "2c", 0.25, 0.25, 0.8797]], "relaxed_in": "r²SCAN+rVV10", "starting_structure": "a calculated one from the Alexandria database"}, "values": {"electron_mass_mₑ": 0.37, "electron_masses_by_direction_mₑ": {"in the ab plane": 0.26, "along c": 2.4}, "electron_density_of_states_mass_mₑ": 1.6, "effective_density_of_conduction_states_at_300_K_per_cm3": 4.9e+19, "conduction_bottom_at": "near k = (0.39, 0, 0.44)", "distance_to_the_next_conduction_band_eV": 1.38, "hole_mass_mₑ": 0.3, "hole_masses_by_direction_mₑ": {"in the ab plane": 0.2, "along c": "over 50"}, "hole_density_of_states_mass_mₑ": 3.8, "effective_density_of_valence_states_at_300_K_per_cm3": 1.9e+20, "valence_top_at": "A", "distance_to_the_next_valence_band_eV": 0.0}, "ground_state": {"method": "r²SCAN+rVV10", "program": "dft", "energy_above_hull_meV_per_atom": 107, "magnetic_order": "none"}, "notes_on_the_results": {"notes": ["Holes, whose edge lies at A: 0.20 mₑ in the ab plane and over 57 along c, with a harmonic mean of 0.30. Their density-of-states mass, with all bands and valleys, is 3.83 mₑ. Two bands meet at the edge, to within 5 meV.", "The remaining notes are on the crystal's structure and ground state.", "The crystal's strongest bonds, judged by their lengths, formed layers before its relaxation, and now form a three-dimensional network."]}, "run_times": {"this_property": ["r²SCAN+rVV10 single point with band energies, 2 runs (6 atoms, 100 k-points): 6 s (bands at 2 k-points) and 14 s (bands at 50 k-points) on 4 vCPUs (Intel Xeon).", "r²SCAN+rVV10 single point with band energies, 5 runs (6 atoms, 100 k-points): from 4 s to 16 s (both of those: bands at 320 k-points) on 16 vCPUs, summing to 41 s.", "BoltzTraP2, band interpolation and Boltzmann transport (6 atoms, 4 bands, 703 irreducible k-points): 38 s on 4 vCPUs (Intel Xeon).", "Together these used 15 vCPU-minutes."]}}